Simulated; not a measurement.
{"formula": "MgNbGa2", "space_group": "P4/mmm", "property": "relaxed structure and formation energy", "method": {"name": "r²SCAN", "program": "dft", "known_error": "On alloys and other crystals with few anions or none in our tests, it missed measured formation enthalpies by 0.05 eV per atom and volumes by 1.5% on average. Its competing phases and elements may have used any of our builds. Put on one zero, their energies agreed within 0.13 meV per atom in nine of ten, but about one magnetic run in fifty ended in another state."}, "notes": ["A learned potential took the relaxation's first steps, and DFT finished it. No distortion of lower symmetry was looked for, except any that an order of spins or orbitals brings, so the crystal may be unstable against one.", "The hull is built from a list of measured and predicted phases of these elements, in the same method. Most of those were relaxed by a learned potential and then loosely by DFT, which in a few left the potential's cell as it was.", "In our tests the cohesive energies of 22 transition metals missed by 0.4 eV per atom on average, and a compound carries its elements' errors in proportion.", "The states at the Fermi level are averaged over about 0.1 eV.", "The formation energy is relative to hcp Mg, bcc Nb and α-Ga.", "Our list of phases has no other structure of this formula, so none was compared."], "structure": {"cell": {"a": 4.116, "c": 3.885}, "sites": [["Mg", "1a", 0, 0, 0], ["Nb", "1c", 0.5, 0.5, 0], ["Ga", "2e", 0, 0.5, 0.5]], "relaxed_in": "r²SCAN", "before_relaxation": {"source": "a calculated one from the Alexandria database", "space_group": "P4/mmm", "cell": {"a": 4.172, "c": 3.881}, "sites": [["Mg", "1a", 0, 0, 0], ["Nb", "1c", 0.5, 0.5, 0], ["Ga", "2e", 0, 0.5, 0.5]]}}, "values": {"formation_energy_eV_per_atom": -0.207, "energy_above_hull_meV_per_atom": 98, "cohesive_energy_eV_per_atom": 3.66, "band_gap_eV": 0.0, "states_at_fermi_level_per_eV_per_atom": 0.43, "unenhanced_sommerfeld_coefficient_mJ_per_K2_per_mol_of_atoms": 1.02, "density_g_per_cm3": 6.48, "volume_Å3_per_atom": 16.45, "magnetic_order": "none", "dimensions_of_bonding": 3, "is_polar": false, "nearest_neighbours_Å": {"Mg–Ga": 2.83, "Nb–Ga": 2.83}, "neighbours": {"Mg": "8 Ga at 2.83 Å and 4 Nb at 2.91 Å [cuboctahedron]", "Nb": "8 Ga at 2.83 Å and 4 Mg at 2.91 Å [cuboctahedron]", "Ga": "4 Mg at 2.83 Å, 4 Nb at 2.83 Å and 4 Ga at 2.91 Å [cuboctahedron]"}, "shortest_distances_of_other_pairs_Å": {"Mg–Mg": 3.88, "Nb–Nb": 3.88}, "lowest_mixture_of_other_formulas": [{"formula": "NbGa2", "space_group": "Pnma", "share_of_atoms": 0.469, "formation_energy_eV_per_atom": -0.378, "structure_is_by_analogy": true}, {"formula": "Mg2Ga", "space_group": "P-62c", "share_of_atoms": 0.375, "formation_energy_eV_per_atom": -0.154, "structure_is_from": "the Materials Project"}, {"formula": "Nb3Ga2", "space_group": "P4/mbm", "share_of_atoms": 0.156, "formation_energy_eV_per_atom": -0.449, "structure_is_from": "the Materials Project"}], "energy_above_that_mixture_meV_per_atom": 98}, "notes_on_the_results": {"notes": ["No lower state came from starting with parallel or opposed spins. The first, coarse run had moments, which died in the relaxation."]}, "run_times": {"relaxation_and_ground_state": ["The learned potential PET-MAD, first guess at the structure, which DFT may not use (4 atoms): 10 s on 4 vCPUs (Intel Xeon).", "r²SCAN single point, 12 runs: from 6 s (4 atoms, 490 k-points, light settings) to 18 s (8 atoms, 288 k-points, spin-polarised, light settings) on 4 vCPUs (Intel Xeon), summing to 2.0 min.", "r²SCAN relaxation, 2 runs (4 atoms, 588 k-points, spin-polarised, 5 steps): 17 to 20 s each on 4 vCPUs (Intel Xeon).", "r²SCAN relaxation (4 atoms, 3,168 k-points, 5 steps): 5 s on 16 vCPUs (AMD EPYC).", "r²SCAN single point with band energies (4 atoms, 640 k-points, bands at 291 k-points): 13 s on 4 vCPUs (Intel Xeon).", "Together these used 13 vCPU-minutes."]}}